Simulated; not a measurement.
{"formula": "Ba2TeS", "space_group": "Pmmn", "property": "refractive index and optical absorption", "method": {"name": "r²SCAN+rVV10 by independent particles, moved to HSE06's gap, without excitons, local fields, phonons or spin–orbit coupling", "program": "dft", "known_error": "In our tests on 54 crystals with direct gaps over 1.2 eV, it missed the refractive index measured below the gap by 3% on average, while Abbe numbers were about a quarter too high, and absorption near the edge was often only half the measured."}, "notes": ["If p, d or f levels of Te form a band edge, spin–orbit coupling mixes them, which can brighten a weak or forbidden transition, though not one that parity forbids, and can shrink the spread between polarisations.", "The onsets share the error of HSE06's gap. In our tests on 150 semiconductors to which it gave 1 to 4 eV, HSE06 missed the measured gap by 0.3 eV on average, and was up to about 1 eV too narrow in ionic ones.", "The remaining notes are on the crystal's structure and ground state.", "The gap in r²SCAN+rVV10 is typically 20 to 30% too narrow, by our tests.", "With spin–orbit coupling a gap in r²SCAN+rVV10 is usually too narrow, so it needn't be nearer the real one than the gap without."], "caution": "Some of these results are doubtful; see the notes after them.", "structure": {"origin_choice": 2, "cell": {"a": 4.695, "b": 6.762, "c": 9.523}, "sites": [["Ba", "2a", 0.25, 0.25, 0.1067], ["Ba", "2a", 0.25, 0.25, 0.6462], ["Te", "2b", 0.25, 0.75, 0.6264], ["S", "2b", 0.25, 0.75, 0.1186]], "relaxed_in": "r²SCAN+rVV10", "starting_structure": "a calculated one from the Open Quantum Materials Database"}, "values": {"refractive_index_at_long_wavelengths": 2.24, "electronic_permittivity": 5.03, "refractive_index_at_589_nm": 2.41, "refractive_index_at_589_nm_by_polarisation": {"along a": 2.42, "along b": 2.41, "along c": 2.41}, "birefringence_at_long_wavelengths": 0.005, "birefringence_at_589_nm": 0.016, "abbe_number": null, "onset_of_direct_absorption_at_1_per_μm_eV": 2.64, "onset_above_band_gap_eV": 0.32, "onset_of_direct_absorption_at_10_per_μm_eV": 3.02, "direct_absorption_at_589_nm_per_μm": 0, "efficiency_of_an_ideal_solar_cell_0.5_μm_thick_by_direct_absorption_percent": 8.6}, "ground_state": {"method": "r²SCAN+rVV10", "program": "dft", "energy_above_hull_meV_per_atom": 40, "magnetic_order": "none"}, "notes_on_the_results": {"notes": ["Every transition is moved up by 0.45 eV, which makes the least direct gap 2.36 eV, as in HSE06. The band gap in HSE06 is 2.32 eV, and without phonons nothing is absorbed between the two.", "The transition across r²SCAN+rVV10's least direct gap, at Γ, is forbidden or nearly so: its Kane energy 2|p|²/m is under 0.01 eV. The first transition at that point whose mean Kane energy is 1 eV or more lies 0.28 eV higher.", "Some polarisation reaches 1 per μm at 2.63 eV, and at 2.82 eV all of them do, a spread of 0.19 eV. By axis, it is first reached at 2.63 eV along a, 2.82 eV along b and 2.64 eV along c.", "Up to 9 eV, the mean ε₂, smoothed by 0.1 eV, has a peak of 7.8 at 6.3 eV.", "The mean index rises by 0.2111 from 656 to 486 nm, for an Abbe number of 6.7, which doesn't count, since the crystal absorbs at or near those wavelengths.", "Sunlight (AM1.5G) offers 8.6 mA/cm² above the band gap of 2.32 eV, of which a film 500 nm thick on a mirror, with no reflection at its front, absorbs 4.6. With only the radiative loss of a perfect absorber with that gap, a film's efficiency would be 8.6%.", "Spin–orbit coupling, which is left out, narrows the least direct gap by 0.21 eV, and may move the onsets by as much.", "The remaining notes are on the crystal's structure and ground state.", "Another structure of this formula, one from Alexandria in space group R-3m, lies 9 meV per atom below the crystal."]}, "run_times": {"this_property": ["HSE06 single point with band energies (8 atoms, 32 k-points, bands at 1 k-point): 13 s on 16 vCPUs (AMD EPYC).", "r²SCAN+rVV10 single point with independent-particle optics (8 atoms, 48 k-points, 12-point k-mesh for the optics, 114 bands, k·p interpolation between the k-points): 62 s on 4 vCPUs (AMD EPYC).", "r²SCAN+rVV10 single point with independent-particle optics (8 atoms, 48 k-points, 1 k-point for the optics, 38 empty bands): 25 s on 4 vCPUs (AMD EPYC).", "Together these used 9.3 vCPU-minutes."]}}